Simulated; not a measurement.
{"formula": "TiCoPt2", "space_group": "I4/mmm", "property": "optical response and colour of a metal", "method": {"name": "r²SCAN", "program": "dft", "known_error": "In our tests on 21 metals, its reflectance near 633 nm missed the measured one by 4 percentage points in the median, but by 19 to 28 in copper, TiN and AuAl₂, and in an earlier test by 38 in VN."}, "notes": ["The spectrum is that of independent particles, without local fields or spin–orbit coupling. The free electrons' damping isn't calculated, but taken as 0.1 eV. The transitions between bands are smeared by 0.1 eV, and their lifetimes, which would smooth peaks and dips, are left out.", "A reflectance is a flat surface's at normal incidence, and the colour is that of its mirror reflection in daylight. They and ε are means over polarisations. The film is free-standing and has that mean ε, and the sunlight is AM1.5G. The sphere is far smaller than the wavelength, and a value for a range is a mean over photon energy.", "These are the figures of the magnetic order that is given, and can change much with that order. The plasma energy and colour can be far off if the moments are false.", "The lowest plasmon is taken as the first energy at which ε₁ rises through zero with an ε₂ under 2, or under 5 if that zero is sharp. The strongest peak of energy loss can lie far higher. Over 8 eV ε₁ often grazes zero, so the plasmon can be many eV wide, and another zero could have counted. Its energy hasn't been tested against measurement.", "The remaining notes are on the crystal's structure and ground state.", "r²SCAN can give a metal moments that are too large, or that the real one lacks, and can choose the wrong order."], "structure": {"cell": {"a": 3.853, "c": 7.628}, "sites": [["Ti", "2a", 0, 0, 0], ["Co", "2b", 0, 0, 0.5], ["Pt", "4d", 0, 0.5, 0.25]], "relaxed_in": "r²SCAN", "starting_structure": "a calculated one from the Alexandria database"}, "values": {"unscreened_plasma_energy_of_free_electrons_eV": 4.59, "least_unscreened_plasma_energy_over_polarisations_eV": 4.06, "polarisation_of_plasmon_and_onset": "along c", "lowest_plasmon_eV": 21.24, "interband_onset_eV": 0.37, "reflectance_percent": {"450 nm": 61, "550 nm": 59, "633 nm": 57, "650 nm": 57}, "permittivity_at_633_nm": {"ε1": 15, "ε2": 34}, "interband_ε2": {"0.5 eV": 4.2, "0.75 eV": 8.9, "1 eV": 16, "1.25 eV": 25, "1.5 eV": 35, "2 eV": 34, "3 eV": 27, "5 eV": 8.4}, "colour_CIELAB": {"L*": 81, "a*": -1, "b*": -2, "C*": 2}, "sunlight_absorbed_by_an_opaque_piece_percent": 42, "daylight_through_a_10_nm_film_percent": 11, "width_of_hyperbolic_range_eV": 0.06, "absorption_of_a_small_sphere_in_water_um2_per_um3": {"400 to 700 nm": 7.6, "700 to 1350 nm": 3.0}, "mean_interband_ε2_from_800_to_2500_nm": 18}, "ground_state": {"method": "r²SCAN", "program": "dft", "energy_above_hull_meV_per_atom": 0, "magnetic_order": "ferromagnetic"}, "notes_on_the_results": {"notes": ["The free electrons' plasma energy is 4.59 eV (4.1 across c and 5.5 along c). The plasmon is given for light polarised along c, where the crystal conducts best. That polarisation's ε₁ first rises through zero at 0.94 eV, but with an ε₂ of 16 that is too damped to count as a plasmon. The lowest zero that is sharp, or has little loss, is the plasmon at 21.24 eV.", "Up to 8 eV, the mean ε₂ of the transitions between bands has a local peak of 36 at 2.2 eV. For light polarised along c, the ε₂ of the transitions between bands first reaches 1 at 0.37 eV. A clear window, in which it stays under 1 just above the plasmon, is looked for only where the plasmon lies under 5 eV.", "At 633 nm, by axis, ε is 18 + 40i across c and 9.4 + 21i along c. Depending on the polarisation, it reflects 60% across c and 50% along c, a contrast of 10 points.", "The absorption of a small sphere of it in water has no strong, clear peak between 0.5 and 5 eV, but rises to 60 μm² per μm³ by 5 eV. The sphere's plasmon needs ε₁ near −3.5 and a small ε₂.", "From 0.71 eV to 0.77 eV the crystal is hyperbolic: ε₁ is negative for one polarisation and positive for another, and in both larger in size than ε₂. The loss matters least at 0.74 eV, where ε is 16 + 13i across c and −20 + 16i along c. Its lower end is set by the positive ε₁, and just beyond it ε is 12 + 12i across c. Its upper end is set by the negative ε₁, and just beyond it ε is −14 + 15i along c."]}, "run_times": {"this_property": ["r²SCAN single point with independent-particle optics (4 atoms, 3,456 k-points, 73 bands, k·p interpolation between the k-points, spin-polarised): 4.0 min on 4 vCPUs (AMD EPYC)."]}}